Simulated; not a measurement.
{"formula": "Sr2FeAlO6", "space_group": "P4/mmm", "property": "orbital make-up of the electronic states", "method": {"name": "r²SCAN+U (U = 2.5 eV on Fe), with Löwdin's projections of the states", "program": "our DFT code", "known_error": "In our tests on eleven compounds of Cr to Ni, VASP's U, which acts on other orbitals than our DFT code's, gave the d states 1 to 9 points more of the valence edge, in one made the lowest empty state another band's, and moved the d states' centre up by up to 0.4 eV and the anion's p down by up to 0.6 in the five where those were compared, while another choice of orbitals often changes a share by 10 to 60% of itself."}, "notes": ["Our DFT code projects the states on free atoms' orbitals, made orthogonal by Löwdin's method, and our own script averages over energy, so counts and shares are approximate.", "A shell's centre is the mean energy of the middle 80% of its filled states, over all its element's atoms, and its marks are the means around their 10% and 90% points. Its count includes its share of the bonds, so a formally empty shell has one too.", "What a shell has below the lowest energy that is counted, as in the 2s bands of N, O and F, is left out, so its count can be short.", "Energies are from the Fermi level, and states are counted down to −12 eV. A shell may have gaps between its marks, so its centre is a mean and needn't be a level. Weight in a distant band can pull a mark far out, and the centre too.", "The U lowers the filled states of the shell that it acts on and raises the empty ones, so these figures depend on its size.", "Densities of states are of both spins, and are converged to about 5%, except beside narrow peaks and in dips. Those at the Fermi level are averaged over about 0.1 eV, so beside a steep edge they take in its tail.", "The rest of the states lies in shells that aren't named, such as most elements' outer s, or in no orbital, as between the atoms. Most metals' empty p shells aren't projected on, so their neighbours' counts and shares take in part of that weight.", "The empty d shell of Sr is projected on for the shares, and not for the counts.", "The d shell of Sr is wide enough to take in part of the neighbours' states, so its weight at the Fermi level can be too high.", "The remaining notes are on the crystal's structure and ground state.", "r²SCAN+U can choose the wrong magnetic order, or give one to a crystal that really has none."], "caution": "The crystal's structure or ground state is in some doubt; see the notes after the results.", "values": {"filled_shells": {"Fe 3d": {"electrons_per_atom": 5.6, "centre_eV": -5.76, "lower_mark_eV": -7.1, "upper_mark_eV": -2.1}, "Al 3p": {"electrons_per_atom": 0.7, "centre_eV": -3.83, "lower_mark_eV": -5.5, "upper_mark_eV": -1.7}, "O 2p": {"electrons_per_atom": 5.1, "centre_eV": -2.31, "lower_mark_eV": -5.2, "upper_mark_eV": -0.6}}, "states_at_the_fermi_level_per_eV_per_atom": 0.27, "mean_states_per_eV_per_atom_in_ranges_from_the_fermi_level": {"−1.5 to 0 eV": 0.78, "−0.3 to 0 eV": 0.44, "0 to 0.3 eV": 0.2, "0 to 1.5 eV": 0.11}, "shares_at_the_fermi_level_percent": {"O 2p": 93, "Fe 3d": 3, "Sr 4d": 2, "the rest": 2}, "states_at_the_fermi_level_per_eV_per_atom_of_its_element": {"Sr 4d": 0.026, "Fe 3d": 0.096, "Al 3p": 0.006, "O 2p": 0.42}}, "structure": {"cell": {"a": 3.811, "c": 7.618}, "sites": [["Sr", "2g", 0, 0, 0.2532], ["Fe", "1c", 0.5, 0.5, 0], ["Al", "1d", 0.5, 0.5, 0.5], ["O", "2e", 0, 0.5, 0.5], ["O", "2f", 0, 0.5, 0], ["O", "2h", 0.5, 0.5, 0.2433]], "relaxed_in": "r²SCAN+U (U = 2.5 eV on Fe)", "starting_structure": "a calculated one, made by putting other elements into a structure from the Materials Project or the Crystallography Open Database and relaxing it with the learned potential PET-OMat"}, "ground_state": {"method": "r²SCAN+U", "program": "our DFT code", "energy_above_hull_meV_per_atom": 42, "magnetic_order": "ferromagnetic"}, "notes_on_the_results": {"notes": ["Within 1.5 eV of the Fermi level the density of states, per eV and atom and averaged over about 0.1 eV, is highest (1.03) at −0.85 eV. It stays above half of that from −2.98 to −0.23 eV, which reaches beyond those 1.5 eV. Within 1.5 eV of the Fermi level it is lowest (0.058) at +0.75 eV.", "The remaining notes are on the crystal's structure and ground state.", "The electrons with a U may settle in several states, and this is the lowest that a search found in this cell.", "The crystal comes out as a metal with its U, which suits insulators: a U favours moments, and an order of charges or orbitals that would open a gap can be missed."]}, "run_times": {"this_property": ["Our DFT code, r²SCAN+U single point with density of states, 4 runs (10 atoms, 2,601-point k-mesh for the density of states, spin-polarised): from 27 s (405 k-points) to 33 s (1,372 k-points) on 16 vCPUs (AMD EPYC), summing to 1.9 min.", "Of these, the runs added for the analysis of the shells (methods run: r²SCAN+U) used 16 vCPU-minutes.", "Of these, the runs added for the analysis of the Fermi level (methods run: r²SCAN+U) used 15 vCPU-minutes.", "A calculation may also rest on runs that weren't added for it."]}}